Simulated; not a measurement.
{"material": "amorphous SiO₂ on Si", "family": "amorphous oxides melted in DFT on cubic channels", "design": {"channel": "Si", "host": "Si", "guest": null, "share": 0.3, "nitrogen": 0}, "what": "band alignment of amorphous SiO₂ and Si(001), as the mean of 4 stacks", "method": "A stack is periodic, with two abrupt interfaces on Si(001), and has no native oxide, interlayer, hydrogen or fixed charge. The insulator has just enough extra anions to take the electrons of the faces' cut bonds. The insulator was first melted and quenched between the faces by the learned potential PET-MAD. It was melted again by Langevin dynamics in r²SCAN (420 eV, Γ point, steps of 3 fs, every mass set to 25 u), for 3.6 ps at 4500 K, and cooled over 8.1 ps. The channel was held as the potential had left it, and its outer three planes were freed below 1100 K. Then r²SCAN relaxed it for up to about eight steps at one k-point, with the channel's inner planes held, and lined up the two sides by the potentials at their atoms. The insulator's edges are medians over 6 cells of the glass alone, which PET-MAD quenched and r²SCAN relaxed. They are from PBE0 with 1/ε∞ of exact exchange, in one snapshot of PET-MAD's zero-point and 300 K vibrations. The channel's edges are HSE06's at r²SCAN's lattice, with the valence edge raised as spin–orbit coupling raises r²SCAN's. The code is our DFT code, but for the channel's lattice and spin–orbit shift and the glass's ε∞, which are VASP's. The optical permittivity is from r²SCAN in VASP.", "check_against_measurements": {"summary": "This method failed its check, on eight pairs whose measured values were already known, all by internal photoemission in one group. The insulator's conduction edge over the channel's valence edge was 0.46 eV off about its mean miss (root mean square), where 0.35 was asked. The same stacks gave about 0.6 without the DFT melt, and one value for every pair would give 0.22. The edge lay 0.4 eV too low on silicon, on average, with ZrO₂'s 0.9 eV too low, and 0.4 eV too high on Ge and GaAs. Barriers for holes weren't scored. The channel's gap, which the barrier for electrons subtracts, is unchecked, as are the density, the permittivity and the bonds.", "properties": {}}, "caveats": ["The channel's faces keep much of the shape that the potential gave them. In trials, about three quarters of silicon's bonds to the insulator outlasted the DFT melt, and a third of Ge's and GaAs's. A silica-rich glass may melt only in part, as half or more of a silica layer's bonds outlasted it too.", "A stack has a gap if r²SCAN gives it over 0.3 eV at its one k-point. The others are averaged in, and the mean is unsound if they are the majority.", "By our own rule, a cell is partly crystallised if its cations' strongest Bragg peak is over half a perfect crystal's. Glassy ones have 0.15 to 0.4 of it, and some lie between.", "The hybrid's gaps of these glasses can miss those of real films by about 2 eV either way. Silica's is 9.9 eV against a measured 8.9 (Afanas'ev and Stesmans, 2000)."], "against_photoemission": "In this design's mean, the insulator's conduction edge over the channel's valence edge is 0.21 eV above the median of 3 series of measurements (whose values span 0.2 eV), and the barrier for holes is 0.72 eV above the median of 5 series of measurements (whose values span 0.5 eV). Without the DFT melt, the insulator's conduction edge over the channel's valence edge is within 0.1 eV of the median of 3 series of measurements (whose values span 0.2 eV), and the barrier for holes is 0.92 eV above the median of 5 series of measurements (whose values span 0.5 eV).", "percent_of_stacks_with_a_gap": 75.0, "channel_gap_ev": 1.117, "values": {"electron_barrier_ev": 3.492, "hole_barrier_ev": 5.221, "insulator_gap_ev": 9.83, "density_g_cm3": 2.308, "optical_permittivity": 2.179}, "standard_errors_of_sampling": {"electron_barrier_ev": 0.166, "hole_barrier_ev": 0.148, "insulator_gap_ev": 0.192, "density_g_cm3": 0.033, "optical_permittivity": 0.02}, "standard_deviation_between_stacks_ev": 0.194, "with_the_glass_edges_from": {"r2scan": {"electron_barrier_ev": 2.289, "hole_barrier_ev": 2.733}, "hse06": {"electron_barrier_ev": 2.519, "hole_barrier_ev": 3.623}, "dielectric_dependent_pbe0_at_rest": {"electron_barrier_ev": 3.611, "hole_barrier_ev": 5.478}}, "partly_crystallised_but_counted_with_the_rest": {"stacks": "0 of 4", "cells_of_the_glass": "0 of 6"}, "without_the_dft_melt": {"electron_barrier_ev": 3.297, "hole_barrier_ev": 5.416}, "definitions": "The barrier for holes is the channel's valence edge less the insulator's, and that for electrons is the insulator's conduction edge less the channel's. By our own rule, the glass's valence edge passes over one filled level for every 20 anions, which in oxides usually puts it 0.2 to 0.7 eV under the highest, and with nitrogen can put it further. Its conduction edge passes over up to as many empty levels that are spread over fewer than ten atoms.", "run_times": ["r²SCAN and HSE06 on the channel's crystal in our DFT code (8 atoms): 26 s on 16 vCPUs (Intel Xeon).", "melt, quench and vibrations of the glass with PET-MAD, 6 runs (117 atoms): 2,438 to 2,602 s each on 4 vCPUs (AMD EPYC).", "r²SCAN relaxation of the glass in our DFT code, 6 runs (117 atoms): 114 to 294 s each on 16 vCPUs (AMD EPYC, Intel Xeon).", "levels of the glass in our DFT code, once with HSE06 and twice with dielectric-dependent PBE0, 6 runs (117 atoms): 205 to 374 s each on 16 vCPUs (AMD EPYC, Intel Xeon).", "melt and quench of the insulator on the channel with PET-MAD, 4 runs (233 atoms): 824 to 1,273 s each on 16 vCPUs (AMD EPYC, Intel Xeon).", "r²SCAN dynamics of the stack in our DFT code, 156 runs (233 atoms): 328 to 2,318 s each on 16 vCPUs (AMD EPYC, Intel Xeon).", "r²SCAN relaxation of the stack in our DFT code, 8 runs (233 atoms): 82 to 123 s each on 16 vCPUs (AMD EPYC, Intel Xeon)."]}